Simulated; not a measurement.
{"formula": "Mg2TaPd9", "space_group": "P4/mmm", "property": "relaxed structure and formation energy", "method": {"name": "r²SCAN", "program": "dft", "known_error": "On alloys and other crystals with few anions or none in our tests, it missed measured formation enthalpies by 0.05 eV per atom and volumes by 1.5% on average. Its competing phases and elements may have used any of our builds. Put on one zero, their energies agreed within 0.13 meV per atom in nine of ten, but about one magnetic run in fifty ended in another state."}, "notes": ["A learned potential took the relaxation's first steps, and DFT finished it. No distortion of lower symmetry was looked for, except any that an order of spins or orbitals brings, so the crystal may be unstable against one.", "The values with spin–orbit coupling rest on a further run, with no atom moved. All the others leave it out.", "The hull is built from a list of measured and predicted phases of these elements, in the same method. Most of those were relaxed by a learned potential and then loosely by DFT, which in a few left the potential's cell as it was.", "In our tests the cohesive energies of 22 transition metals missed by 0.4 eV per atom on average, and a compound carries its elements' errors in proportion.", "The states at the Fermi level are averaged over about 0.1 eV.", "A label such as Pd1 counts that element's sites, in the structure's order.", "The formation energy is relative to hcp Mg, bcc Ta and fcc Pd (ferromagnetic in r²SCAN, unlike the real metal; the moments lower that metal by about 10 meV per Pd atom).", "Our list of phases has no other structure of this formula, so none was compared."], "values": {"formation_energy_eV_per_atom": -0.509, "energy_above_hull_meV_per_atom": 20, "cohesive_energy_eV_per_atom": 4.53, "band_gap_eV": 0.0, "states_at_fermi_level_per_eV_per_atom": 0.64, "unenhanced_sommerfeld_coefficient_mJ_per_K2_per_mol_of_atoms": 1.5, "density_g_per_cm3": 10.8, "volume_Å3_per_atom": 15.22, "magnetic_order": "none", "formation_energy_with_spin_orbit_eV_per_atom": -0.507, "band_gap_with_spin_orbit_eV": 0.0, "states_at_fermi_level_with_spin_orbit_per_eV_per_atom": 0.64, "dimensions_of_bonding": 3, "is_polar": false, "nearest_neighbours_Å": {"Pd–Pd": 2.73, "Ta–Pd": 2.73, "Mg–Pd": 2.76}, "neighbours": {"Mg": "12 Pd (4 at 2.76, 4 at 2.78 and 4 at 2.86 Å) [cuboctahedron]", "Ta": "12 Pd (8 at 2.73 and 4 at 2.78 Å) [cuboctahedron]", "Pd1": "8 Pd at 2.73 Å and 4 Ta at 2.78 Å [cuboctahedron]", "Pd2": "4 Mg at 2.76 Å and 8 Pd (4 at 2.78 and 4 at 2.82 Å) [cuboctahedron]", "Pd3": "4 Mg at 2.78 Å and 8 Pd (4 at 2.80 and 4 at 2.82 Å) [cuboctahedron]", "Pd4": "2 Ta at 2.73 Å, 8 Pd (2 at 2.73, 4 at 2.78 and 2 at 2.80 Å) and 2 Mg at 2.86 Å [cuboctahedron]"}, "shortest_distances_of_other_pairs_Å": {"Mg–Mg": 3.88, "Ta–Ta": 3.93, "Mg–Ta": 3.98}, "lowest_mixture_of_other_formulas": [{"formula": "MgTaPd6", "space_group": "P4/mmm", "share_of_atoms": 0.667, "formation_energy_eV_per_atom": -0.558, "structure_is_by_analogy": true}, {"formula": "MgPd3", "space_group": "I4/mmm", "share_of_atoms": 0.333, "formation_energy_eV_per_atom": -0.471, "structure_is_from": "the Materials Project"}], "energy_above_that_mixture_meV_per_atom": 20}, "structure": {"cell": {"a": 3.929, "c": 11.831}, "sites": [["Mg", "2g", 0, 0, 0.3362], ["Ta", "1a", 0, 0, 0], ["Pd", "1c", 0.5, 0.5, 0], ["Pd", "2e", 0, 0.5, 0.5], ["Pd", "2h", 0.5, 0.5, 0.3292], ["Pd", "4i", 0, 0.5, 0.1608]], "relaxed_in": "r²SCAN", "before_relaxation": {"source": "a calculated one from the Alexandria database", "space_group": "P4/mmm", "cell": {"a": 3.961, "c": 11.957}, "sites": [["Mg", "2g", 0, 0, 0.336], ["Ta", "1a", 0, 0, 0], ["Pd", "1c", 0.5, 0.5, 0], ["Pd", "2e", 0, 0.5, 0.5], ["Pd", "2h", 0.5, 0.5, 0.3297], ["Pd", "4i", 0, 0.5, 0.1612]]}}, "notes_on_the_results": {"notes": ["No lower state came from starting with parallel or opposed spins."]}, "run_times": {"relaxation_and_ground_state": ["The learned potential PET-MAD, first guess at the structure, which DFT may not use (12 atoms): 10 s on 4 vCPUs (Intel Xeon).", "r²SCAN single point, 9 runs (12 atoms): from 8 s (196 k-points, light settings) to 15 s (243 k-points, spin-polarised, light settings) on 4 vCPUs (AMD EPYC), summing to 1.8 min.", "r²SCAN single point, 4 runs (spin-polarised, light settings): from 9 s (12 atoms, 243 k-points) to 18 s (24 atoms, 98 k-points) on 16 vCPUs, summing to 61 s.", "r²SCAN relaxation (12 atoms, 196 k-points, 5 steps): 6 s on 16 vCPUs (AMD EPYC).", "r²SCAN single point with band energies (12 atoms, 256 k-points, bands at 126 k-points): 13 s on 16 vCPUs (AMD EPYC).", "r²SCAN single point with density of states (12 atoms, 128 k-points, 1,024-point k-mesh for the density of states): 12 s on 16 vCPUs (AMD EPYC).", "r²SCAN+SOC single point with density of states (12 atoms, 128 k-points, 1,024-point k-mesh for the density of states): 30 s on 16 vCPUs (AMD EPYC).", "Together these used 40 vCPU-minutes."]}}